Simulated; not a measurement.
{"formula": "Sr5Al2F16", "space_group": "Ccce", "property": "effective masses", "method": {"name": "r²SCAN without spin–orbit coupling or phonons, as the bare bands' conductivity masses, averaged over each edge's carriers at 300 K", "program": "The DFT code and BoltzTraP2 26.3.1"}, "notes": ["A carrier's mass is the harmonic mean over directions.", "The distance to the next band is the least at one k-point, among the states within 0.1 eV of the edge.", "A density-of-states mass gives the effective density of states at 300 K, and can lie under the conductivity mass where a band isn't parabolic.", "Values are capped at 50 mₑ. A heavier mass is only rough, and the interpolation's noise can make it far too light.", "The remaining notes are on the crystal's structure and ground state.", "The gap of a halide in r²SCAN is typically 25 to 35% too narrow, by our tests."], "caution": "Some of these results are doubtful; see the notes after them.", "structure": {"origin_choice": 2, "cell": {"a": 7.458, "b": 12.485, "c": 14.089}, "sites": [["Sr", "4a", 0, 0.25, 0.25], ["Sr", "8g", 0, 0.25, 0.5332], ["Sr", "8h", 0.25, 0, 0.1223], ["Al", "8h", 0.25, 0, 0.3711], ["F", "16i", 0.0494, 0.0838, 0.8715], ["F", "16i", 0.148, 0.081, 0.4623], ["F", "16i", 0.164, 0.0841, 0.2792], ["F", "16i", 0.1906, 0.1979, 0.1038]], "relaxed_in": "r²SCAN", "starting_structure": "a measured one from the Crystallography Open Database"}, "values": {"electron_mass_mₑ": 0.59, "electron_masses_by_direction_mₑ": {"along a": 0.56, "along c": 0.58, "along b": 0.62}, "electron_density_of_states_mass_mₑ": 0.58, "effective_density_of_conduction_states_at_300_K_per_cm3": 1.1e+19, "conduction_bottom_at": "Γ", "distance_to_the_next_conduction_band_eV": 0.52, "hole_mass_mₑ": 15, "hole_masses_by_direction_mₑ": {"along c": 8.9, "along a": 13, "along b": "over 50"}, "hole_density_of_states_mass_mₑ": 12, "effective_density_of_valence_states_at_300_K_per_cm3": 1e+21, "valence_top_at": "Γ", "distance_to_the_next_valence_band_eV": 0.0}, "ground_state": {"method": "r²SCAN", "program": "dft", "energy_above_hull_meV_per_atom": 0, "magnetic_order": "none"}, "notes_on_the_results": {"notes": ["Holes, whose edge lies at Γ: 8.95 mₑ along c, 13.4 along a and 130 along b, with a harmonic mean of 15.5. Their density-of-states mass, with all bands and valleys, is 12.0 mₑ. At the edge's own wavevector, the next band lies 0.09 eV lower. Among the states within 0.1 eV of the edge, that vertical distance falls to zero."], "on_the_method": {"known_error": "We have no test on bands as narrow as its holes', whose masses depend strongly on the functional, and whose real carriers often hop as small polarons, while in our tests the electrons' masses of 12 semiconductors were 8% off HSE06's."}}, "run_times": {"this_property": ["r²SCAN single point with band energies, 6 runs (46 atoms, 18 k-points): from 23 s (bands at 26 k-points) to 7.2 min (bands at 320 k-points) on 16 vCPUs, summing to 14 min.", "BoltzTraP2, band interpolation and Boltzmann transport (46 atoms, 26 bands, 312 irreducible k-points): 19 s on 4 vCPUs (AMD EPYC).", "Together these used 3.8 vCPU-hours."]}}